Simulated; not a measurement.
{"formula": "SrPdAuSi2", "space_group": "I-4m2", "property": "electric field gradients and quadrupole couplings", "method": {"name": "r²SCAN", "program": "our DFT code", "known_error": "These runs use's own PAW data, which differ from the ground state's."}, "notes": ["The gradients are for atoms at rest. Vzz is the tensor's principal value of largest size. A coupling is the size of eQVzz/h, for the isotope's tabulated quadrupole moment Q (Stone, IAEA, INDC(NDS)-0833, 2021).", "Spin–orbit coupling is left out, which can move the gradients at and beside Au. In our tests it moved some heavy elements' by next to nothing, and Bi's in Bi₂Se₃ by over half."], "caution": "Some of these results are doubtful; see the notes after them.", "structure": {"cell": {"a": 4.371, "c": 9.999}, "sites": [["Sr", "2a", 0, 0, 0], ["Pd", "2c", 0, 0.5, 0.25], ["Au", "2d", 0, 0.5, 0.75], ["Si", "4e", 0, 0, 0.3787]], "relaxed_in": "r²SCAN", "starting_structure": "a calculated one, made by putting other elements into a structure from the Materials Project or the Crystallography Open Database and relaxing it with the learned potential PET-OMat"}, "values": {"sites": {"Sr": {"Vzz_1e21_V_per_m2": -0.5, "asymmetry": 0.0, "isotope": "87Sr", "quadrupole_coupling_size_MHz": 3.72, "highest_NQR_line_MHz": 0.619}, "Pd": {"Vzz_1e21_V_per_m2": 1.91, "asymmetry": 0.0, "isotope": "105Pd", "quadrupole_coupling_size_MHz": 30.5, "highest_NQR_line_MHz": 9.16}, "Au": {"Vzz_1e21_V_per_m2": 2.93, "asymmetry": 0.0, "Vzz_axis": "along c", "isotope": "197Au", "quadrupole_coupling_size_MHz": 38.8, "highest_NQR_line_MHz": 19.4}, "Si": {"Vzz_1e21_V_per_m2": 1.15, "asymmetry": 0.76}}}, "ground_state": {"method": "r²SCAN", "program": "our DFT code", "energy_above_hull_meV_per_atom": 19, "magnetic_order": "none"}, "notes_on_the_results": {"notes": ["By Löwdin's projections in our DFT code, Au's d orbitals hold 9.55 electrons, and dxy + dx²−y² − (dxz + dyz)/2 − dz² is 0.00, with z along the axis of Vzz. These counts move charge from anions to cations, so they compare only between sites with like neighbours, and to about 0.03 electron. A positive imbalance makes Vzz more positive, but uneven p orbitals, which aren't counted, often outweigh it.", "The gradient at Pd is what is left of large parts that cancel. In our repeats of gradients over 0.3 × 10²¹ V/m² that passed our other checks, our DFT code's and VASP's sizes differed by over a quarter at 3 of 36 sites of Pd.", "The gradient at Au is less sure than the known error says. Those of linear gold(I) were 11 to 38% too small, and those of square-planar gold(III) up to 1.9 mm/s off, most of all where the measured one is near zero.", "At Sr, Pd and Si, a coarser mesh of k-points may change the gradient by up to a quarter, or by 0.04 × 10²¹ V/m² where it is small."]}, "run_times": {"this_property": ["Our DFT code, r²SCAN single point with electric field gradients (5 atoms, 4,500 k-points): 83 s on 4 vCPUs (Intel Xeon).", "Our DFT code, r²SCAN single point with electric field gradients on a coarser k-mesh as a check (5 atoms, 2,025 k-points): 21 s on 4 vCPUs (Intel Xeon).", "Our DFT code, r²SCAN single point (5 atoms, 972 k-points): 16 s on 4 vCPUs (AMD EPYC).", "Together these used 8.0 vCPU-minutes."]}}